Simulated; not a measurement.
{"formula": "AgCu3O2", "space_group": "R-3m", "property": "point defect", "of": {"defect": "interstitial O"}, "method": {"name": "HSE06 supercell at one k-point, with the atoms held where r²SCAN left them after a search in PBEsol, and corrected for its size", "program": "VASP 6.6.1, with our DFT code for the band gap and the permittivities, and pydefect 0.10.1 for the correction"}, "notes": ["Charges from +2 to −2 were calculated, in a supercell of 54 atoms whose images lie 9.8 Å apart. There, at one mean-value k-point, away from Γ, VASP relaxed 17 defect structures with PBEsol, and then, with r²SCAN, the best at each charge that the defect held. A relaxation stops, often at its first step in the second functional, once it is predicted to gain under 4 meV more in the first or 8 meV in the second, and that gain is counted. One that runs out of steps may have up to 50 meV left. The size correction (after Kumagai and Oba) uses a static permittivity of 7.6 to 10.5 by axis.", "Each charge's spin was chosen at a k-point that splits degenerate levels, and in PBEsol unless another came close there, so a higher one may be the true one. Only its likeliest places were calculated, so a lower one may have been missed. Only the nearest neighbours are listed, so longer bonds may be left out.", "The remaining notes are on the crystal's structure and ground state.", "r²SCAN binds monovalent Cu in oxides too weakly against divalent Cu and the metal, by about 0.1 eV for each Cu atom in our test against measurement. So it makes Cu₂O unstable against CuO and Cu, though the real one is stable.", "r²SCAN puts Cu's and Ag's filled d levels too high, so such a compound's gap is typically 0.8 to 1.5 eV too narrow, and can close."], "caution": "Some of these results are doubtful; see the notes after them.", "values": {"host_band_gap_eV": 1.95, "stable_charges": [0, -1, -2], "further_charges_may_be_stable": true, "transition_levels": [{"charges": "0/-1", "above_valence_band_eV": 0.77, "below_conduction_band_eV": 1.18}, {"charges": "-1/-2", "above_valence_band_eV": 1.89, "below_conduction_band_eV": 0.06}]}, "structure": {"cell": {"a": 5.671, "c": 9.123}, "sites": [["Ag", "3a", 0, 0, 0], ["Cu", "9e", 0.5, 0, 0], ["O", "6c", 0, 0, 0.2457]], "relaxed_in": "r²SCAN", "starting_structure": "a calculated one from the Open Quantum Materials Database"}, "ground_state": {"method": "r²SCAN", "program": "our DFT code", "energy_above_hull_meV_per_atom": 77, "magnetic_order": "none"}, "notes_on_the_results": {"notes": ["VASP then ran HSE06 on four of the defect's structures and on the perfect cell, with the atoms held. Those are the states that were stable in r²SCAN or might become so, and the hybrid hasn't tested any other charge. The valence-band top is the perfect cell's highest level, moved by r²SCAN's step from its k-point to the true top, and the gap of 1.9 eV is HSE06's by our DFT code.", "A charge of +1 isn't counted, since its last carriers may belong to the host, and stay near the defect only in so small a cell. But it may be a real state of the defect.", "As the Fermi level rises through the gap, the defect's charge seems to go from +1 to 0, then −1, then −2. (+1/0) isn't settled, and came out 0.76 eV above the valence-band top and 1.19 eV below the conduction-band bottom. (0/−1) lies 0.77 eV above the valence-band top and 1.18 eV below the conduction-band bottom. (−1/−2) lies 1.89 eV above the valence-band top and 0.06 eV below the conduction-band bottom.", "Counting from the valence-band top, the study from r²SCAN's energies, in the same gap, has (0/−1) at 1.27 eV.", "At a charge of −2, it has 6 Cu at 2.16 to 2.23 Å and 2 O at 2.63 Å. At a charge of −1, with one unpaired electron and 31% of the atoms' spin on one O, it has 6 Cu at 2.14 to 2.22 Å and 2 O at 2.60 Å. At a charge of 0, it has 4 Cu at 1.93 to 2.26 Å. At a charge of +1, with one unpaired electron and 73% of the atoms' spin on four Cu, it has 4 Cu at 1.96 to 2.06 Å.", "That near the conduction-band bottom, and at so high a charge, (−1/−2) may not lie in the gap at all, given the error of the correction for the cell's size. Not every starting structure settled in the search for a distortion that traps a hole at a charge of −2, so a lower state at a charge of −1 may have been missed.", "In r²SCAN another spin lay about as low at a charge of 0. The hybrid wasn't run with that spin, so such a charge may be more stable than it seems here.", "The remaining notes are on the crystal's structure and ground state.", "The crystal's relaxation moved far from the starting structure."], "on_the_method": {"known_error": "This sort of defect wasn't checked systematically, but donors' levels deeper than 0.1 eV were 0.3 eV from measured ones on average, and anion vacancies' 0.5 eV."}}, "run_times": {"this_property": ["Our DFT code, r²SCAN single point (6 atoms, 5×5×5 k-mesh): 5 s on 4 vCPUs (Intel Xeon).", "Our DFT code, HSE06 single point with band energies (6 atoms, 175 k-points, bands at 4 k-points): 43 s on 16 vCPUs (AMD EPYC).", "Our DFT code, r²SCAN single point with band energies (6 atoms, 200 k-points, bands at 4 k-points): 5 s on 4 vCPUs (Intel Xeon).", "Our DFT code, r²SCAN DFPT Γ-point phonons, permittivity and Born charges with their ground state (6 atoms, 7×7×7 k-mesh, further k-points of its own for the field's response): 22 s on 16 vCPUs (AMD EPYC).", "pydefect, finite-size charge corrections, 21 runs: 2 to 3 s each on 4 vCPUs, summing to 47 s.", "Its runs, timed or not, include those on the perfect crystal, and the semilocal search for the defect's structures."]}}